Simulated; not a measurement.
{"step": "cyclo[C(CHCH)CHCHCHCH]* → cyclo[C(CHCH)CCHCHCH]* + H*", "face": "Rh(211)", "about": "Part of a network of reactions for the thermal atomic layer deposition of Rh on itself. The slab was cut from the crystal at rev-vdW-DF2's lattice (a = 3.811 Å), and is 8.4 Å thick, with its lowest 50% of atoms held. It has (111) terraces three atoms wide, between (100) steps. In rev-vdW-DF2's tests of this slab with Cl, CO and an adatom, a finer k-mesh than the energies' moved an energy of adsorption by up to 0.02 eV (1.3%), a wider cell (where the site was the same) by 0.006 eV (0.4%), and more held layers by 0.03 eV (1.7%), where the percentages are of those energies' mean size. The clean slab has no moment in rev-vdW-DF2, but r²SCAN+rVV10 has a magnetic state that is 2 meV an atom lower, which isn't used.", "method": "Plane-wave PAW DFT in our DFT code. rev-vdW-DF2 made the structures and vibrations, from starts that learned potentials proposed, and r²SCAN+rVV10, optB88-vdW and RPBE are single points on those structures. optB88-vdW is close kin to rev-vdW-DF2, so their agreement shows little, and RPBE has no dispersion, so it binds large fragments too weakly. A star marks what is adsorbed. Each fragment is alone in its cell on a clean face, where a film that grows is crowded and rough. Energies are electronic, with no zero-point energy unless they say so. The slab is Rh72, with its lowest 36 atoms held, in a cell of 1.07 nm² by 25 Å, with a dipole correction. Its k-mesh is 2×2 shifted for structures and 3×3 for energies, which are extrapolated from a Gaussian smearing of 0.2 eV. Each energy had a search for lower electronic states. rev-vdW-DF2's also tested for a magnet, and the other methods have spin only where it found one. Wavenumbers are with the slab held still, so by the reduced mass the stretch of a bond to one of its atoms is too low, by up to about half where that atom is much the lighter. Reactants and products are each at their lowest found, and apart, from runs that aren't among those timed here. Atoms count as bonded within 1.22 times the sum of their covalent radii plus 0.1 Å, and hollows of different stacking aren't told apart.", "search": "The learned potential PET-MAD began 18 scans and 40 guesses with the bonds half made, and refined the lowest, which it also tried at 24 other places. Another learned potential climbed from 32 copies of the lowest tops. DFT tried 2 of the lowest paths, and a lower one may exist. Moves between sites and conformers are taken to be faster than the step. One calculator jumped between all these structures, which is the likely cause of any warning on its trajectory's energy.", "known_errors": ["Against 15 barriers of small molecules on Ru, Rh, Ir and NiAl, derived from measurements (three are those of functionals that match molecular beams, one of them RPBE), the mean absolute error was 0.41 eV (46% of the mean size) in rev-vdW-DF2, 0.50 (55%) in r²SCAN+rVV10, 0.35 (39%) in optB88-vdW and 0.16 (18%) in RPBE. On average rev-vdW-DF2 put the 7 from the gas 0.56 eV (77%) too low, the 5 splittings on the surface 0.29 eV (31%) too low and the 3 recombinations 0.28 eV (22%) too high. In rev-vdW-DF2, 29 differences between them of over 0.2 eV (0.87 on average) were 58% off, and 86% had the right sign. So rev-vdW-DF2 missed our pass mark (0.2 eV and 25%, with differences under 50% off and 85% right in sign). RPBE met it. Trends between faces are barely tested. No measured case had a halogen, a precursor or a large ligand, or was on Mo or a silicide.", "A random 162 steps were searched again on PET-MAD alone, about three times as hard and from another seed. In rev-vdW-DF2 its top was over 0.1 eV lower (about 14% of a typical barrier) in 24, and that much higher in 11. Only 10 of the lower ones were converged saddles that lead to the products, and those were at most 0.5 eV lower.", "As a test of the program alone, VASP made r²SCAN+rVV10 single points on the same structures for 1099 steps of smaller fragments without spin. Its barriers differed from our DFT code's by a mean 0.004 eV (0.6% of their mean size), and by at most 0.03."], "outcome": "The top is a saddle that was converged on DFT's forces, with a negative curvature along its mode. DFT relaxations from its two sides gave the structures before and after it. Those could stop at 0.05 eV/Å, so either may be a shelf and no true minimum.", "top_above_the_reactants_eV": {"rev-vdW-DF2": 0.56, "r²SCAN+rVV10": 0.49, "optB88-vdW": 0.7, "RPBE": 0.95, "range": "0.46 eV, 68% of their mean size (0.21 eV without RPBE)"}, "reaction_energy_eV": {"rev-vdW-DF2": -0.11, "r²SCAN+rVV10": -0.25, "optB88-vdW": 0.03, "RPBE": 0.29, "range": "0.54 eV, 318% of their mean size (0.28 eV without RPBE)", "signs": "differ, but only by RPBE's"}, "rates": {"about": "By transition-state theory, at kT/h over the highest in free energy of the top and the two sides, with no tunnelling, diffusion or count of equivalent paths. Where two fragments meet, a constant is per site, and is to be multiplied by both coverages. The adsorbate's atoms vibrate harmonically on a rigid slab, with imaginary modes and those under 50 cm⁻¹ raised to that, which understates the entropy of what is loosely bound.", "°C": [200, 300, 400], "forward": {"rev-vdW-DF2_zero_point_change_to_the_top_eV": -0.19, "rev-vdW-DF2_prefactor_over_the_top_at_300_°C_per_s": "9.7e+12", "log10_rate_constant_per_s": {"rev-vdW-DF2": [9.0, 9.8, 10.3], "r²SCAN+rVV10": [9.7, 10.4, 10.8], "optB88-vdW": [7.4, 8.5, 9.2], "RPBE": [4.8, 6.3, 7.4], "range": [4.9, 4.1, 3.4], "range_without_RPBE": [2.3, 1.9, 1.6]}}, "backward": {"rev-vdW-DF2_zero_point_change_to_the_top_eV": -0.02, "rev-vdW-DF2_prefactor_over_the_top_at_300_°C_per_s": "8.5e+12", "log10_rate_constant_per_s": {"rev-vdW-DF2": [6.0, 7.2, 8.1], "r²SCAN+rVV10": [5.1, 6.5, 7.5], "optB88-vdW": [5.8, 7.1, 8.0], "RPBE": [6.1, 7.3, 8.2], "range": [1.0, 0.8, 0.7], "range_without_RPBE": [0.9, 0.7, 0.6]}}}, "in_rev-vdW-DF2": {"apart": {"cyclo[C(CHCH)CHCHCHCH]*": "C to 2 Rh; C to 1 Rh (×6)", "cyclo[C(CHCH)CCHCHCH]*": "C to 2 Rh (×2); C to 1 Rh (×4); C to 3 Rh", "H*": "H to 2 Rh"}, "along_the_path": {"before": {"eV_against_the_top_on_the_structures_mesh": -0.42, "parting_C6–H7_Å": 1.11, "bonded": "C to 2 Rh; C to 1 Rh (×6)"}, "top": {"eV_against_the_top_on_the_structures_mesh": 0.0, "parting_C6–H7_Å": 1.58, "bonded": "C to 2 Rh (×2); C to 1 Rh (×5); H to 1 Rh"}, "after": {"eV_against_the_top_on_the_structures_mesh": -0.53, "parting_C6–H7_Å": 2.94, "bonded": "C to 2 Rh (×2); C to 1 Rh (×4); C to 3 Rh; H to 3 Rh"}}, "at_the_top": {"bonds_to_the_slab_Å": {"C1–Rh(s)": [2.07, 2.11], "C3–Rh(s)": [2.2], "C5–Rh(s)": [2.3], "C6–Rh(s)": [2.0, 2.42], "H7–Rh(s)": [1.63], "C8–Rh(s)": [2.39], "C10–Rh(s)": [2.18], "C12–Rh(s)": [2.07]}, "own_bonds_Å": {"C1–C3": 1.47, "C3–C5": 1.49, "C5–C6": 1.46, "C6–C8": 1.46, "C8–C10": 1.44, "C5–C12": 1.47, "C10–C12": 1.47}, "bader_charge_e": -0.58, "bader_charges_e": {"C1": -0.23, "C3": -0.07, "C5": -0.08, "C6": -0.17, "C8": -0.11, "C10": -0.1, "C12": -0.1}, "work_function_eV": {"clean": 5.15, "with_it": 4.43}, "d_band_centre_of_the_bonded_atoms_when_clean_eV": -1.75, "largest_move_of_a_slab_atom_Å": 0.16, "wavenumbers_cm-1": "792i 125 183 217 259 310 325 377 417 424 497 504 555 589 654 727 755 774 781 835 845 885 953 1008 1018 1059 1124 1140 1197 1238 1280 1293 1318 1818 2903 2927 3043 3065 3097", "structure_Å": "C1 0.00 0.00 0.68; H2 0.89 -0.34 1.24; C3 -0.42 1.37 1.01; H4 0.11 1.84 1.86; C5 -1.87 1.69 0.95; C6 -2.45 2.99 0.62; H7 -1.59 4.24 1.05; C8 -3.81 3.04 1.15; H9 -4.31 3.97 1.38; C10 -4.08 1.78 1.81; H11 -4.79 1.67 2.64; C12 -2.89 0.93 1.69; H13 -2.61 0.21 2.46; Rh(s) 0.25 -0.03 -1.38; Rh(s) -1.15 -1.65 0.03; Rh(s) 0.57 2.48 -0.61; Rh(s) -1.90 1.69 -1.35; Rh(s) -1.52 4.29 -0.58; Rh(s) -5.39 1.60 0.08; Rh(s) -3.39 -0.17 0.01"}}, "run_times": ["a search for a fragment's poses with the learned potential PET-MAD (85 atoms): 598 s on 16 vCPUs (AMD EPYC).", "a search for a step's saddles with the learned potential PET-MAD (85 atoms): 660 s on 16 vCPUs (AMD EPYC).", "rev-vdW-DF2 search for a saddle and its ends in our DFT code, with the learned potential PET-MAD choosing the steps (85 atoms): 915 s on 16 vCPUs (Intel Xeon).", "rev-vdW-DF2 relaxation of a slab in our DFT code (72 atoms): 34 s on 16 vCPUs (AMD EPYC).", "rev-vdW-DF2 single point on a slab in our DFT code, with a search for lower electronic states, 3 runs (72 to 85 atoms): 25 to 423 s each on 16 vCPUs (AMD EPYC).", "r²SCAN+rVV10 single point on a slab in our DFT code, with a search for lower electronic states, 2 runs (72 to 85 atoms): 122 to 426 s each on 16 vCPUs (AMD EPYC, Intel Xeon).", "optB88-vdW single point on a slab in our DFT code, with a search for lower electronic states, 2 runs (72 to 85 atoms): 38 to 124 s each on 16 vCPUs (AMD EPYC, Intel Xeon).", "RPBE single point on a slab in our DFT code, with a search for lower electronic states, 2 runs (72 to 85 atoms): 29 to 40 s each on 16 vCPUs (AMD EPYC).", "searches for saddles and their ends with a learned potential, and not DFT (85 atoms): 19 s on one shared H100.", "rev-vdW-DF2 force constants of an adsorbate by finite differences in our DFT code, 3 runs (85 atoms): 417 to 654 s each on 16 vCPUs (AMD EPYC)."]}